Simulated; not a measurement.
{"formula": "SbPO4", "space_group": "P2_1/m", "property": "large polarons", "method": {"name": "r²SCAN+rVV10, by Fröhlich's model and Feynman's solution of it, from the band masses, the Born charges and the vibrations at Γ, with the response to a field in r²SCAN", "program": "dft", "known_error": "In our tests on six simple semiconductors and halides, the electrons' coupling lay within 20% of the value that follows from measurements in five (listed by Devreese, arXiv:cond-mat/0004497) and was half of it in CuCl (whose measured phonon we took from memory), and holes, edges of d or f bands and compounds of Pb, Bi or Po weren't tested."}, "notes": ["Spin–orbit coupling is left out. Where the edge is made of the p, d or f levels of Sb, it can change a mass severalfold, and the other values change with the mass.", "Masses are in electron masses, at the polar phonons' energy from each band edge, and α is the Fröhlich coupling. The model leaves out short-range forces, which can trap a carrier whatever its α.", "Here k is in the reciprocal vectors of the cell that is given.", "The remaining notes are on the crystal's structure and ground state.", "The gap in r²SCAN+rVV10 is typically 20 to 30% too narrow, by our tests."], "values": {"electron_frohlich_coupling": 5.68, "electron_polaron_binding_meV": null, "electron_polaron_mass_m_e": null, "hole_frohlich_coupling": 3.61, "hole_polaron_binding_meV": 222, "hole_polaron_mass_m_e": 2.7, "mean_longitudinal_polar_phonon_meV": 58}, "structure": {"cell": {"a": 4.728, "b": 6.761, "c": 5.069, "beta": 94.91}, "sites": [["Sb", "2e", 0.2044, 0.25, 0.1733], ["P", "2e", 0.7227, 0.25, 0.6083], ["O", "2e", 0.3948, 0.25, 0.5523], ["O", "2e", 0.8277, 0.25, 0.3251], ["O", "4f", 0.1758, 0.5698, 0.2301]], "relaxed_in": "r²SCAN+rVV10", "starting_structure": "a calculated one from the Materials Project"}, "ground_state": {"method": "r²SCAN+rVV10", "program": "dft", "energy_above_hull_meV_per_atom": 0, "magnetic_order": "none"}, "notes_on_the_results": {"notes": ["ε∞ is 3.50 and ε₀ is 16.3, and 1/ε∞ − 1/ε₀, as a mean over directions, is 0.210. The longitudinal polar modes that screen most lie between 30 and 146 meV. One mean stands for them only roughly.", "Electrons, at the zone-boundary point k = (0.5, 0, 0): the conductivity mass is 2.4, and α uses ⟨√m⟩² = 2.8. Summed over the polar modes, α is 5.68, and with a mean phonon of 58 meV the length √(ħ/2mω) is 4.8 Å. The polaron is bound by 365 meV, and its mass is 35. With the band's anisotropy, the coupling is taken to add to the polaron's mass as α = 7.02 would in a round band. By direction and band, the masses run from about 1.2 to 6.3 or more, so one mass stands for them only roughly. The polaron's binding and mass count as no value, since so strongly coupled a carrier may well trap itself and hop, which a large polaron's model doesn't describe. Another valley at the zone-boundary point k = (0, 0, 0.5), 0.09 eV further from the gap, is left out.", "Holes, at a point near k = (0.03, 0.46, −0.5): the conductivity mass is 1.1, and α uses ⟨√m⟩² = 1.2, over 2 bands. Summed over the polar modes, α is 3.61, and with a mean phonon of 58 meV the length √(ħ/2mω) is 7.5 Å. The polaron is bound by 222 meV, and its mass is 2.7. With the band's anisotropy, the coupling is taken to add to the polaron's mass as α = 3.98 would in a round band. The bands' mixing, which is left out, would make the polaron heavier. By direction and band, the masses run from about 0.48 to 2.7 or more, so one mass stands for them only roughly."]}, "run_times": {"this_property": ["r²SCAN+rVV10 finite-difference Γ-point phonons with their ground state (12 atoms, 60 k-points): 36 s on 16 vCPUs (AMD EPYC).", "r²SCAN DFPT permittivity and Born charges with their ground state (12 atoms, 60 k-points, 60-point k-mesh for the density and further k-points of its own for the field's response): 14 s on 16 vCPUs (AMD EPYC).", "r²SCAN+rVV10 single point with band energies, 2 runs (12 atoms, 60 k-points): 6 s (bands at 105 k-points) and 12 s (bands at 393 k-points) on 16 vCPUs (AMD EPYC).", "r²SCAN+rVV10 single point with band energies, 4 runs (12 atoms, 60 k-points): from 6 s (bands at 5 k-points) to 7 s (bands at 1 k-point) on 4 vCPUs (AMD EPYC), summing to 25 s.", "Together these used 20 vCPU-minutes."]}}